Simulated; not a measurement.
{"molecule": "Si(vinyl)3", "what": "The cross section and rate for the ionisation of trivinylsilicon by electrons, with its polarisability, in the gas", "formula": "C6H9Si", "ligands": {"vinyl": "vinyl"}, "about": "Each species is calculated as one molecule in vacuum, in its lowest form found. Molecules are chosen to fill series, and some have never been made.", "series": ["The ions of M(vinyl)3, in the gas", "The ions of SiX3, in the gas", "The ions of SiH₃₋ₙ(vinyl)ₙ, in the gas", "The ions of SiMe₃₋ₙ(vinyl)ₙ, in the gas", "The ions of Si(vinyl)ₙ, in the gas", "The ions of Si(vinyl)₃₋ₙFₙ, in the gas", "The ions of Si(vinyl)₃₋ₙClₙ, in the gas"], "method": {"structure": "The lowest form found of the neutral, a doublet, from starts that the learned potential OrbMol-v2 proposed. It was relaxed in ωB97X-D3(BJ), in PySCF.", "cross_section": "The binary-encounter-Bethe (BEB) model of Kim and Rudd (Phys. Rev. A 50, 3954), a formula with no fitted constant, on the binding and kinetic energies of Hartree–Fock orbitals from PySCF 2.15.1. Those are in def2-TZVP. The level with the largest share (97%) of the orbital that ωB97X-D3(BJ)'s ion lacks is moved to ωB97M-V's vertical ionisation energy, as is any that lies above that, and the others keep Hartree–Fock's energies, which are often too deep. The rates depend strongly on those levels, so they're rougher than the peak. It's the total over all the ions that a collision gives, but leaves out excitation followed by autoionisation. Orbitals of like energies are listed together. Atoms beyond Ne have that basis uncontracted, and SBKJC core potentials, after Huo and Kim (Chem. Phys. Lett. 319, 576). Ionisation from those cores is left out.", "on_G₀W₀'s_levels": "The same sum, on ωB97X-D3(BJ)'s orbitals in that basis, with their binding energies from PySCF's G₀W₀ (density-fitted, by analytic continuation), and with no level moved. Each estimates a band of the photoelectron spectrum, without spin–orbit coupling, though beyond about 20 eV a real band often breaks up into satellites. Levels that DFT puts deeper than 40 eV only keep DFT's energies, and are marked so. A level's make-up is Löwdin's, in the free atoms' orbitals. Each spin has levels of its own, which only roughly stand for the ion's multiplets.", "dipole_and_polarisability": "ωB97M-V without its VV10 term, in PySCF, with all electrons in x2c-TZVPPall and diffuse functions. The polarisability is the electronic part alone, from the dipole in small static fields."}, "checks_against_measurements": ["On 13 measured peak cross sections of main-group molecules (etchants, CO2 and halides of Si, Ga, Ge and Sn), BEB on Hartree–Fock's levels is off by a mean of 1.54 Å² (20.6%), and it misses the limits that were set beforehand (20% in values, 50% in their differences, and 85% of those with the right sign). Its mean signed error is -9.8%, and its largest is 3.71 Å². Its differences between related molecules are 38% off, and 10 of the 11 that are clearly not zero have the right sign. On those 13, BEB on G₀W₀'s levels is off by 22.7%, and misses the limits too. On 7 more (alcohols, oxides of nitrogen and C2H2), which are too few to judge, the two are off by 12.5% and 20.6%, or 16.1% and 19.5% with a rough value for SiMe4.", "The rates, and the cross sections away from the peak, aren't checked.", "On 240 measured photoelectron bands up to 20 eV, of 50 small closed-shell molecules with no metal (matched in order), G₀W₀ is off by a mean of 0.24 eV (1.6%) and at most 1.0 eV, which passes the limit of 3% that was set beforehand. On 58 measured first bands of closed shells, many with heavy atoms, G₀W₀ is off by a mean of 0.15 eV (1.3%) and at most 0.5 eV, which passes the limit of 3% that was set beforehand. Radicals' aren't checked.", "On 16 measured polarisabilities (of hydrides, halides, three metallocenes and OsO4), ωB97M-V is off by a mean of 0.31 Å³ (3.6%), which passes the limit of 6% that was set beforehand, as do its trends. It had no case like this one, so this counts as unchecked."], "vertical_ionisation_energy_eV": {"ωB97M-V": 6.56, "PBE0-D3(BJ)": 6.74, "r²SCAN-D4": 6.82, "B2GP-PLYP-D3(BJ)": 6.56, "CCSD(T)": 6.71}, "Hartree–Fock_orbitals_[binding_eV,kinetic_eV,electrons]": [[7.6, 20.4, 1, "moved to the ionisation energy"], [10.4, 27.0, 2], [10.7, 27.2, 2], [11.3, 23.7, 1], [11.6, 22.4, 1], [12.1, 30.1, 4], [14.4, 26.4, 2], [15.3, 33.0, 4], [16.2, 32.5, 2], [17.2, 26.3, 4], [18.1, 24.5, 2], [21.1, 32.9, 4], [21.7, 30.7, 1], [22.2, 28.2, 1], [28.0, 40.0, 5], [28.4, 37.9, 1], [305.6, 435.9, 12]], "BEB_cross_section_Å²": {"8 eV": 0.35, "10 eV": 0.798, "12 eV": 1.6, "15 eV": 3.63, "20 eV": 7.33, "30 eV": 12.8, "50 eV": 17.1, "70 eV": 17.8, "100 eV": 17.0, "200 eV": 13.2, "500 eV": 7.59, "1000 eV": 4.57}, "its_peak": {"eV": 69, "Å²": 17.8}, "BEB_rate_coefficient_for_Maxwellian_electrons_m³_per_s": {"kT = 2 eV": {"value": 1.1e-15, "with_the_methods'_highest_and_lowest_ionisation_energies": [9.9e-16, 1.1e-15]}, "kT = 3 eV": {"value": 6e-15, "with_the_methods'_highest_and_lowest_ionisation_energies": [5.6e-15, 6e-15]}, "kT = 5 eV": {"value": 3e-14, "with_the_methods'_highest_and_lowest_ionisation_energies": [2.9e-14, 3e-14]}, "kT = 10 eV": {"value": 1.4e-13, "with_the_methods'_highest_and_lowest_ionisation_energies": [1.3e-13, 1.4e-13]}}, "on_G₀W₀'s_levels": {"G₀W₀_levels_[binding_eV,kinetic_eV,electrons,make-up]": [[6.9, 21.7, 1, "53% Si 3p, 35% C 2p"], [10.1, 28.3, 2, "96% C 2p"], [10.3, 28.7, 2, "95% C 2p"], [10.8, 24.6, 1, "88% C 2p"], [11.2, 23.3, 1, "79% C 2p"], [11.3, 30.4, 4, "59% C 2p, 24% H 1s"], [13.4, 26.9, 2, "50% C 2p, 41% H 1s"], [14.1, 33.7, 4, "67% C 2p, 24% H 1s"], [14.8, 33.1, 2, "69% C 2p, 22% H 1s"], [15.8, 26.8, 4, "68% C 2p, 24% H 1s"], [16.5, 25.4, 2, "64% C 2p, 20% H 1s"], [19.0, 33.7, 4, "33% C 2s, 30% H 1s"], [19.5, 29.8, 2, "34% C 2p, 30% C 2s"], [24.2, 40.1, 6, "65% C 2s"], [279.7, 435.5, 12, "99% C 1s", "DFT's"]], "BEB_cross_section_Å²": {"8 eV": 0.23, "10 eV": 0.629, "12 eV": 1.73, "15 eV": 4.09, "20 eV": 8.45, "30 eV": 14.6, "50 eV": 19.1, "70 eV": 19.7, "100 eV": 18.8, "200 eV": 14.4, "500 eV": 8.27, "1000 eV": 4.96}, "its_peak": {"eV": 67, "Å²": 19.7}, "BEB_rate_coefficient_for_Maxwellian_electrons_m³_per_s": {"kT = 2 eV": 1.1e-15, "kT = 3 eV": 6.2e-15, "kT = 5 eV": 3.3e-14, "kT = 10 eV": 1.5e-13}, "agreement": "Its first level, at 6.89 eV, is 5% above ωB97M-V's vertical ionisation energy. Its peak is 11% above that on Hartree–Fock's levels, and its rate at kT = 3 eV is 4% above theirs."}, "in_ωB97M-V": {"dipole_moment_D": 0.46, "mean_polarisability_Å³": 17.2}, "atoms_in_ωB97X-D3(BJ)_Å": "Si 0.000 0.000 0.000; C 2.795 0.406 0.192; C 1.755 -0.422 0.392; H 2.655 1.434 -0.161; H 3.830 0.094 0.376; H 1.972 -1.438 0.749; C -1.320 2.498 -0.170; C -0.263 1.750 -0.530; H -2.080 2.127 0.527; H -1.470 3.515 -0.553; H 0.453 2.185 -1.239; C -0.918 -1.413 2.274; C -1.226 -0.614 1.238; H -1.685 -1.808 2.952; H 0.116 -1.704 2.493; H -2.284 -0.367 1.080", "run_times": ["ωB97X-D3(BJ) relaxations of a neutral species, with its vibrations, and its single points in four functionals and with spin–orbit coupling, and its ions at that structure, its Hartree–Fock orbitals and its dipole in small fields, in PySCF (16 atoms): 550 s on 8 vCPUs (Intel Xeon).", "ωB97X-D3(BJ) single points of a neutral and its cation, with the neutral's Hartree–Fock orbitals and G0W0 levels, in PySCF (16 atoms): 163 s on 4 vCPUs (Intel Xeon)."]}